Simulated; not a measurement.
{"formula": "Bi2O2Se", "space_group": "C2/c", "property": "Seebeck coefficient against doping and temperature", "of": {"carriers": "holes"}, "method": {"name": "Boltzmann equation at a constant relaxation time, on HSE06's bands with spin–orbit coupling, as our own script fitted them to its levels and r²SCAN's", "program": "The DFT code and BoltzTraP2 26.3.1"}, "notes": ["BoltzTraP2 interpolated the bands from 582 k-points that symmetry leaves distinct, and misses further points near the edges by about 1 meV.", "Each mass is that of one parabolic band with as many holes and the same conductivity or Seebeck coefficient.", "The values without an axis are for grains of all orientations side by side. In so low a symmetry the axes are the conductivity's principal ones, which are found anew at each doping and temperature.", "While one sign of carrier conducts, the coefficient depends on how the relaxation time changes with energy, and not on its length. The second set of values has scattering in proportion to the density of states, which in doped crystals missed measurements by more, nearly always falling short, and sometimes had the wrong sign.", "Doping only moves the Fermi level in the static crystal's bands, which is crude at 10²¹ per cm³. Phonon drag and polarons are left out, and whether the crystal can be so doped or so heated isn't calculated.", "The remaining notes are on the crystal's structure and ground state.", "Without spin–orbit coupling, the gap in r²SCAN+rVV10 of a compound of Pb, Bi or Po can be far wider than the real one, as it is in PbTe and Bi₂Te₃.", "With spin–orbit coupling a gap in r²SCAN+rVV10 is usually too narrow, so it needn't be nearer the real one than the gap without."], "caution": "Some of these results are doubtful; see the notes after them.", "values": {"net_doping_per_cm3": [1e+18, 1e+19, 1e+20, 1e+21], "seebeck_coefficient_microvolt_per_K": {"300 K": [643, 445, 256, 115], "600 K": [752, 554, 358, 174], "900 K": [790, 600, 402, 209]}, "seebeck_coefficient_with_scattering_by_density_of_states_microvolt_per_K": {"300 K": [565, 367, 175, 37], "600 K": [672, 473, 278, 115], "900 K": [638, 541, 346, 167]}, "seebeck_coefficient_by_axis_microvolt_per_K": {"best conducting": {"300 K": [639, 441, 254, 120], "600 K": [760, 562, 366, 183], "900 K": [798, 607, 409, 214]}, "second": {"300 K": [624, 427, 236, 90], "600 K": [727, 528, 332, 172], "900 K": [788, 600, 403, 209]}, "third": {"300 K": [684, 486, 293, 125], "600 K": [761, 563, 365, 152], "900 K": [772, 580, 383, 193]}}, "conductivity_over_relaxation_time_1e18_per_ohm_m_s": {"300 K": [0.023, 0.23, 2.3, 20], "600 K": [0.019, 0.18, 1.8, 16], "900 K": [0.016, 0.15, 1.5, 14]}, "conductivity_over_relaxation_time_by_axis_1e18_per_ohm_m_s": {"best conducting": {"300 K": [0.038, 0.38, 3.8, 34], "600 K": [0.031, 0.31, 3.1, 29], "900 K": [0.027, 0.27, 2.7, 25]}, "second": {"300 K": [0.019, 0.19, 1.8, 13], "600 K": [0.013, 0.13, 1.2, 11], "900 K": [0.01, 0.1, 1.0, 9.3]}, "third": {"300 K": [0.012, 0.12, 1.2, 12], "600 K": [0.012, 0.12, 1.2, 10], "900 K": [0.0094, 0.094, 0.93, 8.2]}}, "undoped_seebeck_coefficient_microvolt_per_K": {"900 K": -518}, "undoped_seebeck_coefficient_with_scattering_by_density_of_states_microvolt_per_K": {"900 K": -787}, "undoped_seebeck_coefficient_by_axis_microvolt_per_K": {"best conducting": {"900 K": -496}, "second": {"900 K": -573}, "third": {"900 K": -501}}, "undoped_conductivity_over_relaxation_time_1e18_per_ohm_m_s": {"900 K": 0.0026}, "undoped_conductivity_over_relaxation_time_by_axis_1e18_per_ohm_m_s": {"best conducting": {"900 K": 0.0041}, "second": {"900 K": 0.0021}, "third": {"900 K": 0.0014}}, "undoped_carriers_of_each_sign_per_cm3": {"900 K": 3e+16}, "fermi_level_below_the_valence_band_top_eV": {"300 K": [-0.13, -0.07, 0.0, 0.09], "600 K": [-0.32, -0.2, -0.08, 0.06], "900 K": [-0.54, -0.36, -0.18, 0.01]}, "conductivity_mass_in_electron_masses": {"300 K": [1.2, 1.2, 1.2, 1.4], "600 K": [1.5, 1.5, 1.5, 1.7], "900 K": [1.8, 1.8, 1.8, 2.0]}, "seebeck_mass_in_electron_masses": {"300 K": [3.2, 3.2, 3.3, 4.3], "600 K": [3.7, 3.7, 3.7, 3.8], "900 K": [3.5, 3.5, 3.5, 3.5]}, "highest_power_factor_over_relaxation_time_1e10_W_per_m_K2_s": {"300 K": 26, "600 K": 50, "900 K": 62}, "doping_at_that_power_factor_per_cm3": {"300 K": 9e+20, "600 K": 1e+21, "900 K": 1e+21}, "seebeck_coefficient_at_that_power_factor_microvolt_per_K": {"300 K": 119, "600 K": 174, "900 K": 209}, "gap_of_these_bands_eV": 1.41}, "structure": {"cell": {"a": 9.985, "b": 6.789, "c": 6.963, "beta": 123.51}, "sites": [["Bi", "8f", 0.1355, 0.1845, 0.1679], ["O", "8f", 0.1146, 0.0965, 0.4808], ["Se", "4e", 0, 0.576, 0.25]], "relaxed_in": "r²SCAN+rVV10", "starting_structure": "a calculated one from the Alexandria database"}, "ground_state": {"method": "r²SCAN+rVV10", "program": "dft", "energy_above_hull_meV_per_atom": 127, "magnetic_order": "none"}, "notes_on_the_results": {"notes": ["The bands are r²SCAN's, corrected by a fit to HSE06's own levels at 40 k-points. Near the edges the fit misses a point that is left out of it by about 3 meV, on average.", "The bands have a gap of 1.41 eV, against a gap of 1.12 eV in r²SCAN with spin–orbit coupling.", "Within 0.3 eV of their top, the valence bands have maxima at a point near k = (0.08, 0.68, −0.06) (2 valleys), at a point near k = (0.7, 0.01, −0.24) (2 valleys, 0.20 eV lower) and at a point near k = (0.81, 0, −0.02) (2 valleys, 0.28 eV lower). Here k is in the reciprocal axes of the conventional cell. Valleys with a barrier of under 15 meV between them count as one.", "At 900 K and light doping, the undoped crystal's own electrons and holes shrink the second set's values, which then hang on the gap.", "The undoped values hang on the gap, and the coefficient above all on the assumption that electrons and holes have the same relaxation time. At 900 K they hold only for a perfect crystal, since a real one's defects can outnumber so few carriers. At 300 and 600 K the gap is too wide for the sums to give them.", "The highest power factor is sought among the dopings of 10¹⁷ to 10²¹ per cm³ that give the coefficient the carriers' own sign, and leave the Fermi level within 0.5 eV of the gap. At 600 and 900 K it is still rising at one of those limits.", "The remaining notes are on the crystal's structure and ground state.", "The crystal lies 127 meV per atom above another structure of this formula, one from the Materials Project in space group I4/mmm."], "on_the_method": {"known_error": "In our only tests with gaps over 1 eV in r²SCAN, on three oxides and TiCoSb, whose gaps reach 2.2 eV, it fell short of all 14 measured coefficients, typically by a third."}}, "run_times": {"this_property": ["r²SCAN single point, 2 runs (10 atoms): 6 s (48 k-points) and 16 s (6×6×6 k-mesh) on 4 vCPUs (AMD EPYC).", "r²SCAN single point with band energies, 3 runs (10 atoms, 48 k-points): from 7 s (bands at 48 k-points) to 12 s (bands at 98 k-points) on 4 vCPUs (AMD EPYC), summing to 26 s.", "r²SCAN+SOC single point with band energies, 9 runs (10 atoms, 48 k-points): from 9 s (bands at 10 k-points) to 35 s (bands at 127 k-points) on 16 vCPUs (AMD EPYC), summing to 3.5 min.", "Gaussian-process model of a hybrid's correction to the bands, 3 runs: 2 s each on 4 vCPUs (Intel Xeon), summing to 6 s.", "HSE06+SOC single point with band energies, 2 runs (10 atoms, 3×3×3 k-mesh, light settings): 2.0 min (bands at 12 k-points) and 2.5 min (bands at 18 k-points) on 16 vCPUs (AMD EPYC).", "BoltzTraP2, band interpolation and Boltzmann transport (10 atoms, 7 bands, 582 irreducible k-points): 8 s on 4 vCPUs (Intel Xeon).", "BoltzTraP2, band interpolation and search for valleys (10 atoms, 7 bands, 582 irreducible k-points): 4 s on 4 vCPUs (Intel Xeon).", "Together these used 2.2 vCPU-hours."]}}